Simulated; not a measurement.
{"formula": "BaCrOsO6", "space_group": "P312", "property": "relaxed structure and formation energy", "method": {"name": "r²SCAN", "program": "dft", "known_error": "On oxides and halides in our tests, it missed measured formation enthalpies by 0.07 eV per atom and volumes by 1% on average. Its competing phases and elements may have used any of our builds. Put on one zero, their energies agreed within 0.13 meV per atom in nine of ten, but about one magnetic run in fifty ended in another state."}, "notes": ["A learned potential took the relaxation's first steps, and DFT finished it. No distortion of lower symmetry was looked for, except any that an order of spins or orbitals brings, so the crystal may be unstable against one.", "The values with spin–orbit coupling rest on a further run, with no atom moved and the spins started along c. All the others leave it out.", "The hull is built from a list of measured and predicted phases of these elements, in the same method. Most of those were relaxed by a learned potential and then loosely by DFT, which in a few left the potential's cell as it was.", "In our tests the cohesive energies of 22 transition metals missed by 0.4 eV per atom on average, and a compound carries its elements' errors in proportion.", "Our list of phases has no other structure of this formula, so none was compared.", "Its gap is called direct or indirect in the zone of the magnetic cell, which is twice as large as the crystal's primitive cell and folds its bands.", "With spin–orbit coupling a gap in r²SCAN is usually too narrow, so it needn't be nearer the real one than the gap without.", "The magnetic orders were compared without spin–orbit coupling, which is strong on Os, and can change which is lowest.", "r²SCAN can choose the wrong magnetic order, or give one to a crystal that really has none."], "caution": "Some of these results are doubtful; see the notes after them.", "structure": {"cell": {"a": 5.161, "c": 5.648}, "sites": [["Ba", "1a", 0, 0, 0], ["Cr", "1d", "1/3", "2/3", 0.5], ["Os", "1f", "2/3", "1/3", 0.5], ["O", "6l", 0.3999, 0.0042, 0.6909]], "relaxed_in": "r²SCAN", "before_relaxation": {"source": "a calculated one from the Alexandria database", "space_group": "P312", "cell": {"a": 5.268, "c": 5.709}, "sites": [["Ba", "1a", 0, 0, 0], ["Cr", "1d", "1/3", "2/3", 0.5], ["Os", "1f", "2/3", "1/3", 0.5], ["O", "6l", 0.4006, 0.0115, 0.6915]]}}, "values": {"formation_energy_eV_per_atom": -2.015, "energy_above_hull_meV_per_atom": 76, "cohesive_energy_eV_per_atom": 5.43, "band_gap_eV": 0.16, "gap_is_direct": false, "least_direct_gap_eV": 0.39, "density_g_per_cm3": 6.06, "volume_Å3_per_atom": 14.48, "magnetic_order": "antiferromagnetic", "kind_of_order_is_decided_in_this_method": true, "net_moment_μB_per_formula_unit": 0.0, "formation_energy_with_spin_orbit_eV_per_atom": -2.017, "band_gap_with_spin_orbit_eV": 0.0, "dimensions_of_bonding": 3, "is_polar": false, "nearest_neighbours_Å": {"Os–O": 1.9, "Cr–O": 1.93, "Ba–O": 2.69}, "neighbours": {"Ba": "6 O at 2.69 Å [BaO₆ octahedron, angles 83 to 98°; 6 more O at 3.56 Å]", "Cr": "6 O at 1.93 Å [CrO₆ octahedron, angles 77 to 102°]", "Os": "6 O at 1.90 Å [OsO₆ octahedron, angles 78 to 102°]", "O": "1 Os at 1.90 Å, 1 Cr at 1.93 Å (Os–O–Cr 102°) and 1 Ba at 2.69 Å"}, "shortest_distances_of_other_pairs_Å": {"Cr–Os": 2.98}, "lowest_mixture_of_other_formulas": [{"formula": "BaCrO4", "space_group": "Pnma", "share_of_atoms": 0.444, "formation_energy_eV_per_atom": -2.583, "structure_is_from": "the Materials Project"}, {"formula": "BaOs2O6", "space_group": "P-1", "share_of_atoms": 0.333, "formation_energy_eV_per_atom": -1.703, "structure_is_by_analogy": true}, {"formula": "CrOsO4", "space_group": "P-42_1m", "share_of_atoms": 0.222, "formation_energy_eV_per_atom": -1.691, "structure_is_from": "our own calculations"}], "energy_above_that_mixture_meV_per_atom": 76}, "notes_on_the_results": {"notes": ["Through its 6 O, Ba shares corners with 6 Cr and 6 Os. Through its 6 O, Cr shares edges with 3 Os, and corners with 6 Ba. Through its 6 O, Os shares edges with 3 Cr, and corners with 6 Ba.", "The formation energy is relative to bcc Ba, antiferromagnetic bcc Cr, hcp Os and O₂ molecules.", "With spin–orbit coupling any gap is at most 0.04 eV.", "Without a U, the gap in r²SCAN of a compound with moments on an open d shell can be several times too narrow."]}, "run_times": {"relaxation_and_ground_state": ["The learned potential PET-OMat, first guess at the structure, which DFT may not use (9 atoms): 8 s on 4 vCPUs (AMD EPYC).", "r²SCAN single point, 12 runs: from 14 s (9 atoms, 81 k-points, spin-polarised) to 37 s (9 atoms, 8×8×8 k-mesh, spin-polarised) on 4 vCPUs (Intel Xeon), summing to 5.0 min.", "r²SCAN single point, 12 runs (spin-polarised): from 12 s (18 atoms, 144 k-points, light settings) to 2.0 min (18 atoms, 500 k-points) on 16 vCPUs, summing to 7.0 min.", "r²SCAN relaxation, 4 runs: from 11 s (9 atoms, 150 k-points, spin-polarised, 6 steps) to 49 s (18 atoms, 80 k-points, spin-polarised, 7 steps) on 16 vCPUs (Intel Xeon), summing to 1.7 min.", "r²SCAN single point with band energies, 3 runs (18 atoms, 500 k-points, spin-polarised): from 49 s (bands at 87 k-points) to 62 s (bands at 21 k-points) on 16 vCPUs (Intel Xeon), summing to 2.7 min.", "r²SCAN single point with band energies (18 atoms, 75 k-points, bands at 10 k-points, spin-polarised): 38 s on 4 vCPUs (Intel Xeon).", "r²SCAN+SOC single point with band energies (18 atoms, 75 k-points, bands at 10 k-points): 26 s on 16 vCPUs (Intel Xeon).", "Together these used 3.6 vCPU-hours."]}}